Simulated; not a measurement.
{"formula": "HfCuAg", "space_group": "P4/nmm", "property": "Bader charges", "method": {"name": "r²SCAN, with Bader's analysis of the density", "program": "our DFT code", "known_error": "In our tests on over 100 crystals, our DFT code's and VASP's mean charges of an element differed by 0.01 e in the median, and by about 0.3 e at most, in perchlorates, where our DFT code's match a calculation with all the electrons."}, "notes": ["A Bader charge is not an oxidation state: in a salt it's usually smaller, and in an alloy it also counts how the atoms share the space.", "Our own script averages the atoms' charges, and gives any maximum of the density on a bond between two like atoms of a non-metal or metalloid to those atoms.", "Electrons between the atoms, as in an electride, count as an atom's unless the density has a maximum there.", "The values leave out spin–orbit coupling."], "caution": "The crystal's structure or ground state is in some doubt; see the notes after the results.", "values": {"mean_charges_e": {"Hf": 1.45, "Cu": -0.73, "Ag": -0.73}, "mean_basin_volumes_Å3": {"Hf": 14.8, "Cu": 16.0, "Ag": 19.2}}, "structure": {"origin_choice": 2, "cell": {"a": 3.387, "c": 8.731}, "sites": [["Hf", "2c", 0.25, 0.25, 0.2318], ["Cu", "2c", 0.25, 0.25, 0.9286], ["Ag", "2c", 0.25, 0.25, 0.5836]], "relaxed_in": "r²SCAN", "starting_structure": "a calculated one from the Open Quantum Materials Database"}, "ground_state": {"method": "r²SCAN", "program": "our DFT code", "energy_above_hull_meV_per_atom": 101, "magnetic_order": "ferromagnetic", "kind_of_order_is_decided_in_this_method": false}, "notes_on_the_results": {"notes": ["The remaining notes are on the crystal's structure and ground state.", "The magnetic order is undecided, since the lowest states are too close to rank with confidence. DFT often gives a metal weak moments that the real one lacks, so this one's may not be real."]}, "run_times": {"this_property": ["Our DFT code, r²SCAN single point with Bader charges (6 atoms, 968 k-points, spin-polarised): 96 s on 4 vCPUs (Intel Xeon)."]}}